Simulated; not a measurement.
{"formula": "Cs2P3", "space_group": "Fmmm", "property": "phonon spectrum", "method": {"name": "harmonic phonons by finite displacements in r²SCAN+rVV10", "program": "Our DFT code for the forces and phonopy 4.13 for the interpolation, with our own scripts for the force constants and sums", "known_error": "In our tests of r²SCAN, 11 of 136 crystals with a measured structure had an imaginary mode, and in 7 crystals whose lowest mode was at 20i to 73i cm⁻¹, VASP's lay within 9 cm⁻¹ of it."}, "notes": ["The force constants are from frozen waves at 5 distinct wavevectors, on a superlattice that is at least 13 Å across.", "The LO–TO splitting is from Born charges and ε∞ found by perturbation theory in our DFT code with r²SCAN.", "The zone's boundary is listed only where a wave doubles the cell.", "The dispersion's lines are in the reciprocal axes of the conventional cell, and run from Γ up to the wave that doubles the primitive cell. A point with * is interpolated, which is least sure for the lowest branches, and can make a real mode imaginary. At ζ = 0 the longitudinal modes have their shift for that direction.", "A negative frequency is an imaginary one.", "Wavevectors q are in the reciprocal axes of the conventional cell."], "caution": "Some of these results are doubtful; see the notes after them.", "values": {"has_imaginary_modes": true, "most_imaginary_frequency_cm-1": -30, "most_imaginary_at": "q = (0, 0, 1)", "highest_frequency_cm-1": 524, "optical_frequencies_at_gamma_cm-1": [-28, 42, 47, 49, 50, 54, 56, 57, 63, 80, 86, 96, 102, 120, 124, 131, 159, 163, 204, 209, 358, 366, 391, 394, 516, 519, 524], "frequencies_at_zone_boundary_cm-1": {"q = (0, 0, 1)": [-30, 26, 29, 33, 37, 40, 52, 54, 54, 55, 58, 71, 80, 89, 103, 106, 120, 123, 131, 160, 164, 204, 209, 358, 365, 389, 399, 516, 518, 523], "q = (1/2, 1/2, 1/2)": [-20, 29, 29, 36, 45, 50, 53, 55, 57, 58, 62, 68, 79, 89, 95, 101, 122, 126, 129, 160, 161, 204, 209, 358, 365, 393, 395, 516, 519, 522], "q = (0, 1, 0)": [-19, 34, 34, 38, 45, 55, 58, 58, 59, 60, 62, 68, 87, 90, 90, 92, 120, 122, 134, 159, 161, 204, 208, 357, 366, 393, 394, 516, 520, 522], "q = (1, 0, 0)": [14, 37, 42, 42, 45, 49, 52, 52, 55, 60, 66, 68, 87, 90, 94, 96, 120, 125, 126, 158, 161, 204, 208, 358, 364, 393, 395, 517, 519, 522]}, "dispersion_cm-1": {"(ζ, 0, 0)": {"ζ = 0": [-28, 0, 0, 0, 42, 49, 50, 50, 54, 56, 57, 63, 80, 86, 96, 120, 122, 124, 131, 159, 163, 204, 209, 358, 366, 394, 396, 516, 519, 524], "ζ = 1/2*": [-15, 27, 29, 40, 43, 45, 50, 50, 58, 59, 61, 62, 81, 89, 97, 108, 122, 122, 128, 160, 161, 205, 208, 358, 365, 393, 395, 516, 519, 523], "ζ = 1": [14, 37, 42, 42, 45, 49, 52, 52, 55, 60, 66, 68, 87, 90, 94, 96, 120, 125, 126, 158, 161, 204, 208, 358, 364, 393, 395, 517, 519, 522]}, "(0, ζ, 0)": {"ζ = 0": [-28, 0, 0, 0, 42, 47, 49, 50, 54, 56, 57, 63, 80, 86, 96, 102, 120, 131, 155, 159, 163, 204, 209, 358, 366, 391, 394, 516, 519, 524], "ζ = 1/2*": [-23, 24, 31, 41, 46, 48, 49, 50, 57, 61, 62, 63, 78, 86, 94, 96, 121, 126, 146, 160, 161, 204, 209, 358, 366, 392, 393, 516, 519, 523], "ζ = 1": [-19, 34, 34, 38, 45, 55, 58, 58, 59, 60, 62, 68, 87, 90, 90, 92, 120, 122, 134, 159, 161, 204, 208, 357, 366, 393, 394, 516, 520, 522]}, "(0, 0, ζ)": {"ζ = 0": [-28, 0, 0, 0, 42, 47, 49, 50, 54, 56, 57, 63, 80, 86, 102, 120, 120, 124, 131, 159, 163, 204, 209, 358, 367, 391, 398, 516, 519, 524], "ζ = 1/2*": [-30, 16, 18, 29, 42, 43, 46, 52, 56, 57, 57, 66, 80, 88, 103, 114, 120, 124, 131, 160, 163, 204, 209, 358, 366, 390, 398, 516, 519, 523], "ζ = 1": [-30, 26, 29, 33, 37, 40, 52, 54, 54, 55, 58, 71, 80, 89, 103, 106, 120, 123, 131, 160, 164, 204, 209, 358, 365, 389, 399, 516, 518, 523]}}, "density_of_states": {"bin_width_cm-1": 40, "percent_of_modes": [9, 30, 11, 11, 5, 7, 0, 0, 3, 10, 0, 0, 7, 3], "percent_imaginary": 3.2}, "mean_frequency_cm-1": null, "zero_point_energy_meV_per_atom": null, "vibrational_entropy_J_per_K_mol_atoms": null, "isochoric_heat_capacity_J_per_K_mol_atoms": null}, "measured": ["Measured: highest zone-centre phonon 507 cm⁻¹ (Raman and IR spectra)."], "structure": {"cell": {"a": 9.389, "b": 9.996, "c": 14.922}, "sites": [["Cs", "8f", 0.25, 0.25, 0.25], ["Cs", "8h", 0, 0.2135, 0], ["P", "8i", 0, 0, 0.355], ["P", "16n", 0.1977, 0, 0.428]], "relaxed_in": "r²SCAN+rVV10", "starting_structure": "a measured one from the Crystallography Open Database"}, "ground_state": {"method": "r²SCAN+rVV10", "program": "our DFT code", "energy_above_hull_meV_per_atom": 0, "magnetic_order": "none"}, "notes_on_the_results": {"notes": ["There are imaginary modes at 4 of the 5 wavevectors that were calculated. The lowest calculated mode is 30i cm⁻¹ at the zone-boundary point q = (0, 0, 1). It has 97% of its kinetic energy on P, and moves the atoms mostly along b. P moves furthest. So the crystal would distort at 0 K, unless zero-point motion prevents it. Heat can make such a structure stable, which harmonic phonons can't show.", "The optical frequencies at Γ are without the shift of the longitudinal modes, which takes none above the highest.", "The sums over the modes don't count as values, since they need every mode to be real. With every imaginary mode, which is 3.2% of all, taken as a real one of the same size, the sums over the zone give a mean frequency of 170 cm⁻¹, a zero-point energy of 31.6 meV per atom, and at 298 K an entropy of 41.8 and a heat capacity of 22.8 J/(K·mol of atoms). The lowest gap in the spectrum runs from 164 to 204 cm⁻¹.", "The remaining notes are on the crystal's structure and ground state.", "At its size, the gap in r²SCAN+rVV10 is typically 20 to 40% too narrow, by our tests, and can be under half the real one."]}, "run_times": {"this_property": ["Our DFT code, r²SCAN+rVV10 single point (10 atoms, 128 k-points): 20 s on 4 vCPUs (AMD EPYC).", "Our DFT code, r²SCAN+rVV10 single point, 40 runs: from 10 s (10 atoms, 128 k-points) to 30 s (20 atoms, 64 k-points) on 16 vCPUs (AMD EPYC), summing to 12 min.", "Our DFT code, r²SCAN DFPT permittivity and Born charges with their ground state (10 atoms, 75 k-points, further k-points of its own for the field's response): 30 s on 16 vCPUs (AMD EPYC).", "phonopy, phonon spectrum and thermal properties from given force constants (10 atoms): 3 s on 4 vCPUs (AMD EPYC).", "phonopy, phonon density of states from given force constants (10 atoms): 2 s on 4 vCPUs (AMD EPYC).", "phonopy, phonon dispersion from given force constants (10 atoms): 2 s on 4 vCPUs (AMD EPYC).", "Together these used 3.4 vCPU-hours."]}}